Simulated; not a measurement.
{"material": "amorphous In₃₀Si₂₈Ga₂₂Zn₂₀ oxide", "family": "amorphous oxide semiconductors", "design": {"base": "Zn", "second": "Ga", "second_percent": 22, "third": "Si", "third_percent": 28, "fourth": "In", "fourth_percent": 30}, "nominal_atomic_percent": {"Ga": 8.66, "In": 11.81, "O": 60.63, "Si": 11.02, "Zn": 7.87}, "method": "One cell of this glass, which learned potentials quenched from the melt and DFT then relaxed. One cell's values scatter about the glass's. Springs kept the hot anions from pairing. So fast a quench leaves more disorder than a real glass has, and the composition may really crystallise or unmix. VASP then calculated the cells in r²SCAN+rVV10 at one k-point, without spin. A cell counts as relaxed if no force is over 0.15 eV/Å. A learned potential proposes how the ions follow a strain or a field, and directions in which it slides are pinned. That can leave one cell's modulus a fifth too high. The moduli are Voigt's averages, an upper bound. Neighbours are counted within 1.32 times the cation's usual distance to its three nearest anions, and their means are over the cations. The mean bond length averages each kind of bond's median. The formation energy is from the elements' crystals and molecules, whose runs had their own cutoff and k-meshes, with no correction. The electrons' responses are plain r²SCAN's. The spectrum is of independent electrons on a finer mesh, with the empty bands raised by HSE06's shift. Tauc's line is fitted where α is 30,000 to 200,000 per cm, and no gap is given where it ends well below the cells' lowest transitions. The index is at 633 nm, from ε∞ in a finite field, with that spectrum's dispersion.", "check_against_measurements": {"summary": "Against measurements on dense films and bulk glasses of oxides and oxynitrides, this method's mean error, and its root-mean-square error in a change, were: density 1% low and 5% (45 cases); Young's modulus 18% low and 21% (29 cases); index 1% high and 3% (34 cases); dielectric constant κ 3% low and 37% (76 cases); Tauc gap 13% low and 23% (31 cases, and 1 with no value). Over amorphous materials of all sorts, they were 1% high and 2% for 50 bond lengths, and 1% high and 13% for 53 coordination numbers. No formation energy or thermal conductivity was compared.", "properties": {"density": {"bar": "met", "least_change_taken_as_resolved": "12%"}, "Young's modulus": {"bar": "missed, with an error in a change of 21% (23% among films), against a bar of 11% and 64% for predicting no change", "least_change_taken_as_resolved": "26%"}, "refractive index": {"bar": "missed, with an error in a change of 4.1% among films, against a bar of 3.5% and 19% for predicting no change", "least_change_taken_as_resolved": "7%"}, "dielectric constant κ": {"bar": "missed, with an error in a change of 37% (45% among films), against a bar of 15% and 90% for predicting no change", "least_change_taken_as_resolved": "57%"}, "mean bond length": {"bar": "missed, with an error in a change of 2.7% among films, against a bar of 2% and 22% for predicting no change", "least_change_taken_as_resolved": "4%"}, "mean coordination number": {"bar": "missed, with an error in a change of 13% (15% among films), against a bar of 10% and 69% for predicting no change", "least_change_taken_as_resolved": "17%"}}}, "atoms_in_the_cell": {"Ga": 8, "In": 12, "O": 60, "Si": 11, "Zn": 8}, "density_g_per_cm3": 5.047, "youngs_modulus_gpa": 100.904, "mean_coordination": 4.667, "mean_bond_length_angstrom": 1.95, "formation_energy_ev_per_atom": -2.189, "static_dielectric_constant": 10.793, "refractive_index": 1.854, "bulk_modulus_gpa": 102.169, "shear_modulus_gpa": 37.781, "electronic_dielectric_constant": 3.336, "hse06_gap_between_levels_at_gamma_ev": 3.374, "failures": [], "structure_from_the_learned_potential": {"cubic_cell_side_angstrom": 10.709, "positions_angstrom": {"Ga": [[10.016, 9.919, 7.879], [4.507, 1.753, 6.244], [7.205, 8.859, 8.175], [10.326, 0.256, 4.892], [3.188, 8.144, 4.56], [10.355, 5.375, 2.473], [9.374, 3.202, 4.842], [4.65, 5.104, 4.036]], "In": [[0.92, 8.433, 2.492], [8.58, 8.598, 3.303], [9.113, 6.579, 6.708], [2.277, 10.176, 7.462], [3.794, 9.647, 0.216], [1.927, 5.71, 7.769], [6.135, 6.354, 1.327], [1.981, 2.776, 4.192], [7.644, 3.125, 2.057], [8.392, 3.671, 7.757], [3.202, 2.503, 8.925], [4.269, 3.188, 1.489]], "O": [[7.21, 8.232, 9.838], [10.008, 7.147, 2.727], [9.438, 0.17, 9.319], [8.862, 8.524, 7.47], [6.491, 4.476, 8.333], [0.088, 2.001, 4.354], [6.931, 10.584, 7.869], [4.053, 3.3, 7.075], [8.593, 0.143, 5.548], [4.834, 10.177, 2.179], [4.966, 8.927, 4.605], [5.622, 10.664, 10.241], [3.672, 9.006, 8.853], [10.275, 9.782, 3.489], [9.608, 2.798, 9.384], [5.579, 5.725, 5.471], [5.918, 2.018, 1.783], [6.265, 4.931, 2.944], [0.318, 1.372, 0.42], [1.604, 8.916, 0.47], [1.818, 6.414, 1.627], [6.982, 10.329, 3.645], [1.496, 7.322, 4.442], [2.275, 3.242, 0.65], [1.617, 3.977, 8.792], [0.359, 5.991, 6.35], [3.144, 1.166, 5.145], [3.763, 3.603, 3.538], [1.76, 1.317, 8.088], [4.519, 0.883, 7.987], [2.953, 0.875, 0.012], [8.441, 1.561, 0.753], [8.025, 7.315, 4.98], [8.976, 4.326, 3.208], [4.257, 7.716, 0.932], [4.679, 3.415, 10.063], [2.66, 5.232, 5.695], [8.431, 4.655, 5.797], [9.726, 2.604, 6.627], [3.189, 8.444, 6.477], [6.721, 2.094, 9.128], [8.09, 6.683, 0.86], [2.175, 1.462, 2.457], [1.34, 6.662, 9.572], [0.833, 9.042, 8.612], [4.275, 5.295, 1.199], [8.022, 2.116, 3.981], [0.398, 10.294, 6.417], [0.787, 4.746, 3.917], [3.858, 6.682, 3.349], [6.486, 7.969, 2.762], [10.324, 4.71, 0.8], [2.544, 9.346, 3.355], [9.129, 5.506, 8.476], [6.087, 1.344, 5.521], [7.106, 4.24, 0.16], [9.928, 8.046, 10.408], [5.758, 8.029, 7.327], [3.904, 6.376, 8.042], [8.2, 9.388, 1.284]], "Si": [[0.793, 8.147, 9.978], [6.226, 3.572, 9.66], [9.595, 1.45, 10.315], [5.725, 9.326, 3.212], [7.378, 0.83, 4.757], [1.819, 1.673, 0.879], [3.396, 6.57, 1.729], [5.936, 0.664, 8.816], [1.328, 5.839, 5.019], [4.174, 7.945, 7.743], [8.392, 8.185, 0.219]], "Zn": [[6.88, 0.358, 0.994], [7.558, 5.46, 4.281], [3.433, 0.302, 3.391], [8.926, 5.293, 10.345], [5.006, 4.949, 7.132], [0.354, 2.59, 7.998], [6.157, 7.597, 5.444], [1.299, 4.877, 10.639]]}}, "structure_relaxed_by_dft": {"cubic_cell_side_angstrom": 10.704, "positions_angstrom": {"Ga": [[10.006, 9.931, 7.878], [4.494, 1.746, 6.245], [7.205, 8.854, 8.182], [10.318, 0.26, 4.875], [3.19, 8.133, 4.549], [10.363, 5.372, 2.473], [9.355, 3.206, 4.844], [4.652, 5.104, 4.039]], "In": [[0.923, 8.433, 2.486], [8.578, 8.592, 3.283], [9.125, 6.586, 6.702], [2.273, 10.168, 7.438], [3.786, 9.647, 0.217], [1.947, 5.706, 7.774], [6.14, 6.334, 1.295], [1.975, 2.776, 4.196], [7.629, 3.139, 2.066], [8.391, 3.688, 7.763], [3.192, 2.501, 8.926], [4.256, 3.183, 1.5]], "O": [[7.206, 8.183, 9.836], [10.008, 7.145, 2.733], [9.431, 0.165, 9.347], [8.87, 8.514, 7.479], [6.483, 4.47, 8.33], [0.081, 2.011, 4.349], [6.94, 10.586, 7.869], [4.043, 3.307, 7.068], [8.579, 0.116, 5.533], [4.838, 10.176, 2.155], [4.97, 8.925, 4.588], [5.628, 10.635, 10.24], [3.667, 9.018, 8.845], [10.275, 9.786, 3.459], [9.595, 2.803, 9.388], [5.597, 5.732, 5.468], [5.91, 2.024, 1.781], [6.265, 4.929, 2.934], [0.317, 1.383, 0.432], [1.614, 8.918, 0.467], [1.81, 6.4, 1.626], [6.985, 10.315, 3.612], [1.478, 7.339, 4.438], [2.265, 3.258, 0.663], [1.614, 3.97, 8.783], [0.374, 5.993, 6.355], [3.112, 1.152, 5.158], [3.76, 3.595, 3.552], [1.753, 1.303, 8.102], [4.52, 0.892, 7.996], [2.96, 0.891, 0.019], [8.437, 1.57, 0.784], [8.032, 7.328, 4.971], [8.975, 4.329, 3.218], [4.255, 7.709, 0.916], [4.661, 3.417, 10.067], [2.692, 5.276, 5.691], [8.431, 4.675, 5.806], [9.701, 2.59, 6.631], [3.193, 8.416, 6.469], [6.708, 2.095, 9.146], [8.108, 6.671, 0.878], [2.189, 1.476, 2.466], [1.352, 6.661, 9.569], [0.832, 9.042, 8.603], [4.273, 5.287, 1.193], [7.994, 2.119, 3.986], [0.399, 10.294, 6.404], [0.812, 4.745, 3.921], [3.849, 6.675, 3.343], [6.483, 7.951, 2.732], [10.322, 4.684, 0.804], [2.574, 9.326, 3.307], [9.117, 5.519, 8.476], [6.05, 1.284, 5.494], [7.084, 4.26, 0.17], [9.936, 8.034, 10.416], [5.758, 8.028, 7.326], [3.917, 6.371, 8.078], [8.202, 9.391, 1.27]], "Si": [[0.8, 8.149, 9.97], [6.209, 3.576, 9.665], [9.585, 1.459, 10.329], [5.724, 9.31, 3.185], [7.364, 0.81, 4.74], [1.817, 1.685, 0.888], [3.393, 6.564, 1.718], [5.937, 0.662, 8.822], [1.338, 5.853, 5.019], [4.174, 7.94, 7.75], [8.396, 8.171, 0.223]], "Zn": [[6.869, 0.359, 1.011], [7.559, 5.474, 4.274], [3.44, 0.298, 3.401], [8.936, 5.293, 10.344], [5.008, 4.958, 7.129], [0.347, 2.575, 7.991], [6.168, 7.611, 5.445], [1.299, 4.879, 10.63]]}}, "run_times": ["melt and quench on the learned potential PET-MAD-S 1.6 (with VASP's single points, to correct its pressure), 6 runs (97 to 104 atoms): 2,136 to 4,753 s each on 16 vCPUs (AMD EPYC, Intel Xeon).", "r²SCAN+rVV10 relaxation in VASP, 6 runs (97 to 104 atoms): 894 to 3,246 s each on 16 vCPUs (AMD EPYC, Intel Xeon).", "r²SCAN response to a field in VASP, 4 runs (97 to 99 atoms): 988 to 3,416 s each on 16 vCPUs (AMD EPYC, Intel Xeon).", "r²SCAN+rVV10 force constants in VASP, 4 runs (97 to 99 atoms): 1,271 to 2,488 s each on 16 vCPUs (AMD EPYC, Intel Xeon).", "r²SCAN+rVV10 elastic constants in VASP, 6 runs (97 to 104 atoms): 2,048 to 3,953 s each on 16 vCPUs (AMD EPYC, Intel Xeon).", "HSE06 levels in VASP, 4 runs (97 to 99 atoms): 315 to 805 s each on 16 vCPUs (AMD EPYC, Intel Xeon).", "r²SCAN optical spectrum in VASP, 4 runs (97 to 99 atoms): 1,368 to 2,299 s each on 16 vCPUs (AMD EPYC, Intel Xeon)."]}